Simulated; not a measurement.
{"formula": "MoN", "space_group": "P6_3mc", "property": "relaxed structure and ground state", "method": {"name": "revPBE+D3", "program": "dft", "in_general": "The crystal is relaxed with density functional theory in a plane-wave PAW code, using revPBE+D3, with spin. That is revPBE, a GGA functional, with the D3(BJ) correction for dispersion forces. DFT starts from a learned potential's guess (PET-MAD or PET-OMat) where that lies near the starting structure, and from the starting structure too where the guess goes far. A few collinear magnetic orders are tried wherever a moment survives, and the relaxation keeps the starting symmetry unless such an order lowers it. All this is at 0 K, for perfectly ordered crystals, without zero-point energy, spin–orbit coupling or a Hubbard U."}, "values": {"volume_Å3_per_atom": 9.77, "density_g_per_cm3": 9.34, "formation_energy_eV_per_atom": -0.487, "band_gap_eV": 0.0, "magnetic_order": "none"}, "structure": {"cell": {"a": 5.664, "c": 5.63}, "sites": [["Mo", "2a", 0, 0, 0], ["Mo", "6c", 0.4897, 0.5103, 0.0058], ["N", "2b", "1/3", "2/3", 0.735], ["N", "6c", 0.1666, 0.8334, 0.261]], "relaxed_in": "revPBE+D3", "starting_structure": "a measured one from the Crystallography Open Database", "before_relaxation": {"space_group": "P6_3mc", "cell": {"a": 5.737, "c": 5.619}, "sites": [["Mo", "2a", 0, 0, 0], ["Mo", "6c", 0.4885, 0.5115, 0], ["N", "2b", "1/3", "2/3", 0.73], ["N", "6c", 0.1676, 0.8324, 0.2575]]}}, "measured": ["Measured at an unlisted temperature: a = 5.737 Å and c = 5.619 Å (Bull et al., Journal of Solid State Chemistry 177, 1488, 2004; COD 1532798). The relaxed volume is 2.3% smaller. In the measured cell, the relaxed fractional coordinates put every atom within 0.03 Å of its measured place."], "notes_on_the_results": {"notes": ["Relaxed MoN: space group P6_3mc, 16 atoms in the primitive cell, 9.77 Å³ per atom, 9.34 g/cm³", "Neighbours: Mo1 has 6 N (3 at 2.12 and 3 at 2.20 Å) and 8 Mo (2 at 2.81 and 6 at 2.83 Å) [MoN₆ octahedron, angles 80 to 98°]. Mo2 has 6 N (2 at 2.14, 2 at 2.16 and 2 at 2.18 Å) and 8 Mo at 2.66 to 3.01 Å [MoN₆ octahedron, angles 81 to 104°]. N1 has 6 Mo at 2.16 Å. N2 has 6 Mo at 2.12 to 2.20 Å.", "Formation energy: −0.487 eV per atom, from bcc Mo (space group Im-3m) and N₂ molecules.", "Magnetism: no moments. No lower state came from starting with parallel spins.", "Band gap (revPBE+D3): none, so it is a metal. The density of states at the Fermi level, averaged over about 0.1 eV, is 0.37 per eV per atom."]}, "run_times": {"this_calculation": ["revPBE+D3 single point, 4 runs (16 atoms): from 6 s (4×4×4 k-mesh, spin-polarised) to 28 s (7×7×7 k-mesh, spin-polarised, light settings) on 4 vCPUs, summing to 53 s.", "revPBE+D3 relaxation (16 atoms, 7×7×7 k-mesh, 8 steps): 18 s on 4 vCPUs (AMD EPYC).", "revPBE+D3 relaxation (16 atoms, 9×9×9 k-mesh, 6 steps): 32 s on 16 vCPUs (Intel Xeon).", "revPBE+D3 single point with band energies (16 atoms, 7×7×7 k-mesh, bands at 133 k-points): 20 s on 16 vCPUs (Intel Xeon).", "s-dftd3, D3 dispersion energies at several volumes (16 atoms): 1 s on 4 vCPUs (AMD EPYC).", "Together these used 19 vCPU-minutes."]}}